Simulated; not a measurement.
{"formula": "La2AgInS5", "space_group": "Cmc2_1", "property": "second-order optical susceptibility", "method": {"name": "r²SCAN perturbation theory to third order, for the electrons at low frequency with the ions held", "program": "The DFT code, with our own scripts for the figures over directions", "known_error": "In our tests on 17 crystals with gaps over 1.5 eV in r²SCAN, a main entry was typically 15% from the one measured with infrared light and at worst 3 times it, in NaNO₂, and small entries were far rougher."}, "notes": ["The response has local fields but no excitons, and keeps r²SCAN's own gap, which is about 1.7 eV on its k-mesh, though a mesh can miss the band edges.", "d is half of χ⁽²⁾, in Voigt's notation with x, y and z along a, b and c. Symmetry, and Kleinman's at low frequency, gives the entries that aren't listed, and all change sign in the inverted crystal.", "A powder's d is Kurtz and Perry's root mean square over orientations, which ignores phase matching. The largest d is a size, without its sign.", "The remaining notes are on the crystal's structure and ground state.", "r²SCAN puts Cu's and Ag's filled d levels too high, so such a compound's gap is typically 0.6 to 1.1 eV too narrow, and can close."], "structure": {"cell": {"a": 4.091, "b": 17.466, "c": 11.437}, "sites": [["Ag", "4a", 0, 0.2283, 0], ["La", "4a", 0, 0.1166, 0.2901], ["La", "4a", 0, 0.1264, 0.67], ["In", "4a", 0, 0.4131, 0.4665], ["S", "4a", 0, 0.0313, 0.0553], ["S", "4a", 0, 0.3, 0.3269], ["S", "4a", 0, 0.3071, 0.6462], ["S", "4a", 0, 0.3691, 0.9837], ["S", "4a", 0, 0.4872, 0.2716]], "relaxed_in": "r²SCAN", "starting_structure": "a calculated one from the Alexandria database"}, "values": {"powder_d_pm_per_V": 5.55, "largest_d_with_pump_and_harmonic_polarised_alike_pm_per_V": 9.59, "light_polarised_for_that_d": "at θ = 56° from z and φ = 0° from x", "d_pm_per_V": {"d31": 8.48, "d32": -3.33, "d33": -1.07}, "refractive_indices_for_light_polarised": {"along a": 2.753, "along b": 2.716, "along c": 2.764}, "miller_ratio_pm_per_V": 0.02}, "ground_state": {"method": "r²SCAN", "program": "dft", "energy_above_hull_meV_per_atom": 34, "magnetic_order": "none"}, "notes_on_the_results": {"notes": ["Miller's ratio is the powder's d over the cube of the mean linear susceptibility. The run bounds its own numerical error at 0.01 pm/V in an entry of d."]}, "run_times": {"this_property": ["r²SCAN DFPT Raman tensors and χ⁽²⁾ with their ground state (18 atoms, 24 k-points, 162-point k-mesh for the density and further k-points of its own for the field's response): 15 min on 16 vCPUs (Intel Xeon)."]}}